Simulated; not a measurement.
{"formula": "V4Rh2Pt3", "space_group": "C2/m", "property": "plasma frequency and Fermi velocity", "method": {"name": "r²SCAN", "program": "The DFT code and BoltzTraP2 26.3.1", "known_error": "In our tests on 28 metals, its plasma frequencies missed the measured ones by 13% in the median and were mostly too high, most of all in the magnets Fe and FeSn, at 1.7 and 2.6 times the measured."}, "notes": ["BoltzTraP2 interpolated the bands from 1171 irreducible k-points. The sums over the Fermi surface are at 300 K, without spin–orbit coupling. The plasma frequency is Drude's, unscreened. All electrons are taken to have one mean free path λ, which isn't calculated. Correlations that make electrons heavier are left out.", "These are the figures of the magnetic order that is given, and can change much with that order.", "The remaining notes are on the crystal's structure and ground state.", "r²SCAN can give a metal moments that are too large, or that the real one lacks, and can choose the wrong order."], "structure": {"cell": {"a": 11.575, "b": 3.823, "c": 6.072, "beta": 107.95}, "sites": [["V", "4i", 0.2219, 0, 0.3142], ["V", "4i", 0.4501, 0, 0.68], ["Rh", "4i", 0.3324, 0, 0.9834], ["Pt", "2a", 0, 0, 0], ["Pt", "4i", 0.1135, 0, 0.6528]], "relaxed_in": "r²SCAN", "starting_structure": "a calculated one from the Alexandria database"}, "values": {"plasma_frequency_eV": 2.46, "rms_fermi_velocity_1e5_m_per_s": 2.11, "resistivity_times_mean_free_path_1e-16_ohm_m2": 18.4, "lowest_plasma_frequency_eV": 1.83, "highest_plasma_frequency_eV": 3.03, "resistivity_times_mean_free_path_along_best_axis_1e-16_ohm_m2": 12.5, "resistivity_times_mean_free_path_along_worst_axis_1e-16_ohm_m2": 31.3}, "ground_state": {"method": "r²SCAN", "program": "dft", "energy_above_hull_meV_per_atom": 111, "magnetic_order": "antiferromagnetic"}, "notes_on_the_results": {"notes": ["The plasma frequency is 3.03 eV along b, 2.37 at 10° from the normal to the bc plane and 1.83 at 10° from c, with a root mean square of 2.46. On their own k-mesh, these sums have 0.74 states per eV and atom at the Fermi level.", "The resistivity times λ is 12.5 × 10⁻¹⁶ Ω m² along b, 19.6 at 16° from the normal to the bc plane and 31.3 at 16° from c, with a harmonic mean of 18.4."]}, "run_times": {"this_property": ["r²SCAN single point with band energies, 6 runs (9 atoms, 864 k-points, spin-polarised): from 62 s (bands at 586 k-points) to 1.8 min (bands at 320 k-points) on 16 vCPUs, summing to 8.3 min.", "BoltzTraP2, band interpolation and Boltzmann transport, 3 runs (9 atoms, 14 bands): from 5 s (168 irreducible k-points) to 9 s (1,171 irreducible k-points) on 4 vCPUs (Intel Xeon), summing to 19 s.", "Together these used 2.2 vCPU-hours."]}}